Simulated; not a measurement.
{"formula": "Rh2NiSn", "space_group": "I4/mmm", "property": "band gap", "method": {"name": "HSE06, without phonons or spin–orbit coupling", "program": "dft", "known_error": "In our tests HSE06 closed several narrow gaps, of up to 0.3 eV, and an optical one of 0.75 eV. A zero can also be false where the real crystal has a lower symmetry."}, "notes": ["The remaining notes are on the crystal's structure and ground state.", "r²SCAN can give a metal moments that are too large, or that the real one lacks, and can choose the wrong order."], "structure": {"cell": {"a": 4.082, "c": 6.947}, "sites": [["Rh", "4d", 0, 0.5, 0.25], ["Ni", "2a", 0, 0, 0], ["Sn", "2b", 0, 0, 0.5]], "relaxed_in": "r²SCAN", "starting_structure": "a guess, made by putting other elements into another crystal's structure, and relaxing or resizing it with learned potentials"}, "values": {"band_gap_eV": 0.0}, "ground_state": {"method": "r²SCAN", "program": "dft", "energy_above_hull_meV_per_atom": 0, "band_gap_eV": 0.0, "band_gap_with_spin_orbit_eV": 0.0, "magnetic_order": "ferromagnetic"}, "notes_on_the_results": {"notes": ["Neither spin has a gap at the Fermi level in HSE06."]}, "run_times": {"this_property": ["HSE06 single point with band energies (4 atoms, 245 k-points, bands at 10 k-points, spin-polarised): 17 s on 16 vCPUs (AMD EPYC).", "HSE06 single point (4 atoms, 245 k-points, spin-polarised): 13 s on 16 vCPUs (AMD EPYC).", "Together these used 8.0 vCPU-minutes."]}}